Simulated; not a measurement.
{"formula": "AgNiPdO4", "space_group": "Imma", "property": "plasma frequency and Fermi velocity", "method": {"name": "r²SCAN+U (U = 2.4 eV on Ni)", "program": "The DFT code and BoltzTraP2 26.3.1", "known_error": "In our tests on 28 metals, its plasma frequencies missed the measured ones by 13% in the median and were mostly too high, most of all in the magnets Fe and FeSn, at 1.7 and 2.6 times the measured."}, "notes": ["BoltzTraP2 interpolated the bands from 531 irreducible k-points. The sums over the Fermi surface are at 300 K, without spin–orbit coupling. The plasma frequency is Drude's, unscreened. All electrons are taken to have one mean free path λ, which isn't calculated. Correlations that make electrons heavier are left out.", "These figures depend on the U, and this method can leave a real Mott insulator metallic.", "These are the figures of the magnetic order that is given, and can change much with that order.", "The remaining notes are on the crystal's structure and ground state.", "r²SCAN+U can choose the wrong magnetic order, or give one to a crystal that really has none."], "caution": "Some of these results are doubtful; see the notes after them.", "structure": {"cell": {"a": 5.882, "b": 6.222, "c": 8.915}, "sites": [["Ag", "4e", 0, 0.25, 0.6503], ["Ni", "4c", 0.25, 0.25, 0.25], ["Pd", "4a", 0, 0, 0], ["O", "8h", 0, 0.0466, 0.2238], ["O", "8i", 0.2193, 0.25, 0.0127]], "relaxed_in": "r²SCAN+U (U = 2.4 eV on Ni)", "starting_structure": "a calculated one from the Alexandria database"}, "values": {"plasma_frequency_eV": 0.72, "rms_fermi_velocity_1e5_m_per_s": 1.23, "resistivity_times_mean_free_path_1e-16_ohm_m2": 122, "lowest_plasma_frequency_eV": 0.65, "highest_plasma_frequency_eV": 0.85, "resistivity_times_mean_free_path_along_best_axis_1e-16_ohm_m2": 96.6, "resistivity_times_mean_free_path_along_worst_axis_1e-16_ohm_m2": 154, "spin_polarisation_of_current_percent": 100}, "ground_state": {"method": "r²SCAN+U", "program": "dft", "energy_above_hull_meV_per_atom": 34, "magnetic_order": "ferromagnetic"}, "notes_on_the_results": {"notes": ["The plasma frequency is 0.85 eV along a, 0.66 along b and 0.65 along c, with a root mean square of 0.72.", "The resistivity times λ is 96.6 × 10⁻¹⁶ Ω m² along a, 131 along c and 154 along b, with a harmonic mean of 122.", "The mean plasma frequency is 0.72 eV for the majority spin and 0.00 eV for the minority spin, which add in squares. In these sums the two spins have 0.15 and 0.00 states per eV and atom. With one relaxation time, the current's spin polarisation is 100%, in favour of the majority spin.", "In this method it has few carriers, whose number rests on a slight overlap of the bands, so these figures are only rough.", "The remaining notes are on the crystal's structure and ground state.", "The crystal comes out as a metal with its U, which suits insulators: a U favours moments, and an order of charges or orbitals that would open a gap can be missed."]}, "run_times": {"this_property": ["r²SCAN+U single point with band energies, 5 runs (14 atoms, 576 k-points, spin-polarised): from 21 s (bands at 95 k-points) to 49 s (bands at 320 k-points) on 16 vCPUs (AMD EPYC), summing to 3.1 min.", "BoltzTraP2, band interpolation and Boltzmann transport, 3 runs (14 atoms, 9 bands): from 6 s (206 irreducible k-points) to 9 s (531 irreducible k-points) on 4 vCPUs (AMD EPYC), summing to 22 s.", "Together these used 51 vCPU-minutes."]}}